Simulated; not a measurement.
{"formula": "LiCa7Ge3H3", "space_group": "Pnma", "property": "orbital make-up of the electronic states", "method": {"name": "r²SCAN, with Löwdin's projections of the states", "program": "our DFT code", "known_error": "In our tests on 61 crystals, our DFT code and VASP agreed within 0.05 eV on a centre and 1 point on a share nine times in ten, but another choice of orbitals often changes a share by 10 to 60% of itself, and typically moves a centre by 0.1 eV, or by 0.3 for an early metal's d and 0.7 for a metal's p."}, "notes": ["Our DFT code projects the states on free atoms' orbitals, made orthogonal by Löwdin's method, and our own script averages over energy, so counts and shares are approximate.", "A shell's centre is the mean energy of the middle 80% of its filled states, over all its element's atoms, and its marks are the means around their 10% and 90% points. Its count includes its share of the bonds, so a formally empty shell has one too.", "Energies are from the valence-band top, and states are counted down to −12 eV, or −17 for Ge 4s and Ge 4p. A shell may have gaps between its marks, so its centre is a mean and needn't be a level. Weight in a distant band can pull a mark far out, and the centre too.", "The shares of the highest filled and the lowest empty state are means over any states that are degenerate with them. Those within 0.3 eV can differ, since a flatter band nearby can outweigh that state.", "The rest of the states lies in shells that aren't named, such as most elements' outer s, or in no orbital, as between the atoms. Most metals' empty p shells aren't projected on, so their neighbours' counts and shares take in part of that weight.", "The empty d shell of Ca is projected on for the shares, and not for the counts.", "The d shell of Ca is wide enough to take in part of the neighbours' states, so its weight in the filled states can be too high."], "structure": {"cell": {"a": 9.822, "b": 13.714, "c": 8.727}, "sites": [["Li", "4c", 0.135, 0.25, 0.2443], ["Ca", "4c", 0.3838, 0.25, 0.8047], ["Ca", "8d", 0.0892, 0.1101, 0.945], ["Ca", "8d", 0.1135, 0.6105, 0.6698], ["Ca", "8d", 0.1847, 0.119, 0.5457], ["Ge", "4c", 0.3929, 0.25, 0.4235], ["Ge", "8d", 0.1317, 0.5251, 0.2875], ["H", "4c", 0.0234, 0.25, 0.4597], ["H", "4c", 0.1334, 0.25, 0.748], ["H", "4c", 0.2479, 0.25, 0.0408]], "relaxed_in": "r²SCAN", "starting_structure": "a calculated one from the Materials Project"}, "values": {"filled_shells": {"Ge 4s": {"electrons_per_atom": 1.7, "centre_eV": -7.28, "lower_mark_eV": -7.7, "upper_mark_eV": -6.1}, "Ge 4p": {"electrons_per_atom": 4.5, "centre_eV": -0.94, "lower_mark_eV": -2.0, "upper_mark_eV": -0.2}, "H 1s": {"electrons_per_atom": 1.6, "centre_eV": -4.36, "lower_mark_eV": -5.3, "upper_mark_eV": -2.6}}, "shares_within_0.3_eV_of_the_valence_band_top_percent": {"Ge 4p": 63, "Ca 3d": 31, "the rest": 4}, "shares_within_0.3_eV_of_the_conduction_band_bottom_percent": {"Ca 3d": 76, "Ge 4p": 5, "Ge 4s": 1, "the rest": 18}, "shares_of_the_highest_filled_state_percent": {"Ge 4p": 69, "Ca 3d": 26, "the rest": 5}, "shares_of_the_lowest_empty_state_percent": {"Ca 3d": 80, "Ge 4p": 2, "Ge 4s": 1, "the rest": 17}}, "ground_state": {"method": "r²SCAN", "program": "our DFT code", "energy_above_hull_meV_per_atom": 0, "magnetic_order": "none"}, "notes_on_the_results": {"notes": ["The remaining notes are on the crystal's structure and ground state.", "At its size, the gap in r²SCAN is typically 20 to 40% too narrow, by our tests, and can be under half the real one."]}, "run_times": {"this_property": ["Our DFT code, r²SCAN single point with density of states, 2 runs (56 atoms, 3×3×3 k-mesh, 168-point k-mesh for the density of states): 4.1 to 5.0 min each on 16 vCPUs (Intel Xeon).", "Of these, the runs added for the analysis of the shells (methods run: r²SCAN) used 80 vCPU-minutes.", "Of these, the runs added for the analysis of the band edges (methods run: r²SCAN) used 66 vCPU-minutes.", "A calculation may also rest on runs that weren't added for it."]}}